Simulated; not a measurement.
{"formula": "Hf3Co2Ir", "space_group": "Cmmm", "property": "Mössbauer parameters", "of": {"nucleus": "193Ir"}, "method": {"name": "r²SCAN", "program": "dft", "known_error": "These runs use the DFT code's usual PAW data, as the ground state did."}, "notes": ["The hyperfine field rests on the calculated magnetic order, leaves out its orbital and dipolar parts, which can be as large, and isn't given as a value. It has hardly been tested at this nucleus, and may be several times off.", "Spin–orbit coupling is left out, which can move the gradients at and beside Hf and Ir. In our tests it moved some heavy elements' by next to nothing, and Bi's in Bi₂Se₃ by over half.", "The gradients are those of the magnetic state, whose order, uneven filling of the orbitals or slight distortion can give a site a gradient or an asymmetry that the structure's symmetry forbids.", "The remaining notes are on the crystal's structure and ground state.", "r²SCAN can give a metal moments that are too large, or that the real one lacks, and can choose the wrong order."], "structure": {"cell": {"a": 4.524, "b": 13.581, "c": 3.226}, "sites": [["Hf", "2a", 0, 0, 0], ["Hf", "4i", 0, 0.3297, 0], ["Co", "4j", 0, 0.1657, 0.5], ["Ir", "2c", 0.5, 0, 0.5]], "relaxed_in": "r²SCAN", "starting_structure": "a calculated one from the Alexandria database"}, "values": {"sites": {"Ir": {"isomer_shift_mm_per_s": 1.83, "quadrupole_splitting_mm_per_s": 2.65, "Vzz_1e21_V_per_m2": 17.0, "asymmetry": 0.2, "Vzz_axis": "along c", "contact_hyperfine_field_T": null}}}, "ground_state": {"method": "r²SCAN", "program": "dft", "energy_above_hull_meV_per_atom": 0, "magnetic_order": "ferromagnetic"}, "notes_on_the_results": {"notes": ["The parameters are for atoms at rest. Velocities are for the γ ray of 73 keV. The splitting has the sign of eQVzz, for the ground level's tabulated quadrupole moment Q of +751 mb (Stone, IAEA, INDC(NDS)-0833, 2021).", "At Ir the calculation gives a contact hyperfine field of +108.2 T, counted as positive along the crystal's net spin moment.", "By Löwdin's projections in the DFT code, Ir's d orbitals hold 7.95 electrons, and dxy + dx²−y² − (dxz + dyz)/2 − dz² is −0.04, with z along the axis of Vzz. These counts move charge from anions to cations, so they compare only between sites with like neighbours, and to about 0.03 electron. A positive imbalance makes Vzz more positive, but uneven p orbitals, which aren't counted, often outweigh it.", "The isomer shift is against Ir metal, from the density at the nucleus by a straight line that is fitted to the measured shifts of 7 sites. So few sites make the known error itself unsure, and five of them are complex ions, which we calculated in salts of our own choice."]}, "run_times": {"this_property": ["r²SCAN single point with electric field gradients (6 atoms, 3,888 k-points, spin-polarised): 3.8 min on 16 vCPUs (Intel Xeon).", "r²SCAN single point with electric field gradients on a coarser k-mesh as a check (6 atoms, 1,920 k-points, spin-polarised): 2.3 min on 16 vCPUs (Intel Xeon).", "r²SCAN single point (6 atoms, 864 k-points, spin-polarised): 72 s on 4 vCPUs (AMD EPYC).", "Together these used 1.7 vCPU-hours."]}}